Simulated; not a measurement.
{"formula": "Ni15Al4Si", "space_group": "P4/mmm", "property": "magnetic ground state among collinear orders", "method": {"name": "r²SCAN", "program": "dft", "known_error": "On metals of V to Ni other than oxides and halides in our tests, it told rightly whether a magnet has a net moment or is an antiferromagnet in 82 of 96, made strong magnets' net moments 14% too large on average, and gave moments to 13 of 22 that have no magnetic order. Its competing phases and elements may have used any of our builds. Put on one zero, their energies agreed within 0.13 meV per atom in nine of ten, but about one magnetic run in fifty ended in another state."}, "notes": ["The moments are spins alone, and a site's is that within a sphere whose radius is about 0.4 of its atom's shortest bond.", "A label such as Ni1 counts that element's sites, in the structure's order.", "Moments that are too large can reverse the polarisation's sign, as they do in iron.", "In our tests r²SCAN made most magnetic metals' net moments too large, a few by over half. A weak moment can be several times too large, and even a large one may not be real."], "caution": "Some of these results are doubtful; see the notes after them.", "values": {"magnetic_order": "ferromagnetic", "kind_of_order_is_decided_in_this_method": true, "net_moment_μB_per_formula_unit": 3.94, "magnetisation_T": 0.21, "site_moments_μB": {"Ni1": 0.23, "Ni2": 0.36, "Ni3": 0.33, "Ni4": 0.36, "Ni5": 0.26, "Ni6": 0.36, "Al2": -0.03}, "spin_polarisation_at_fermi_level_percent": -64, "list_of_orders": [{"order": "parallel spins", "energy_meV_per_magnetic_atom": 0}, {"order": "spins opposed in all of the Ni5–Ni5 pairs at 3.38 Å (0.3 μB on only 4/5 of the Ni)", "energy_meV_per_magnetic_atom": 7.3}, {"order": "no moments", "energy_meV_per_magnetic_atom": 19.7}]}, "structure": {"cell": {"a": 3.513, "c": 17.583}, "sites": [["Ni", "1a", 0, 0, 0], ["Ni", "2e", 0, 0.5, 0.5], ["Ni", "2g", 0, 0, 0.1972], ["Ni", "2g", 0, 0, 0.3992], ["Ni", "4i", 0, 0.5, 0.0961], ["Ni", "4i", 0, 0.5, 0.2986], ["Al", "2h", 0.5, 0.5, 0.1982], ["Al", "2h", 0.5, 0.5, 0.3992], ["Si", "1c", 0.5, 0.5, 0]], "relaxed_in": "r²SCAN", "starting_structure": "a calculated one from the Alexandria database"}, "ground_state": {"method": "r²SCAN", "program": "dft", "energy_above_hull_meV_per_atom": 1}, "notes_on_the_results": {"notes": ["By their coarse meshes of k-points, the list's energies can be several meV off.", "The polarisation is averaged over about 0.1 eV, and is negative since it favours the minority spin.", "DFT often gives a metal weak moments that the real one lacks, so this one's may not be real.", "This is the lowest state found from 43 collinear starts. The list's distances and energies, per Ni, are from rougher runs with fewer k-points, on the structure relaxed from parallel spins. With the two compared states relaxed and with the full k-points, the best other state lies 6.9 meV per Ni higher."]}}